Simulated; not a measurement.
{"material": "amorphous SiO₂/largely crystalline HfO₂ with an oxide layer of 75% Ta and 25% Sc", "family": "dipole layers between amorphous silica and largely crystalline hafnia", "design": {"dopant": "Sc", "codopant": "Ta", "share": 75}, "added_cations_1e14_per_cm2": {"Sc": 1.81, "Ta": 5.44}, "method": "Learned potentials made this structure. NEP89 quenched the two films, and PET-MAD relaxed them, and then, with every mass set to 25 u, melted the middle of the stack at 5000 K, held it at 3200 K for 4.5 ps, cooled it to 1400 K in 9 ps and then to 100 K, and relaxed it. r²SCAN at 500 eV (PAW, Γ point, dipole correction) then relaxed it for up to 12 steps, towards 0.12 eV/Å. Atoms tagged 0 stayed where the potentials put them, and those tagged 2 moved as one body. The undoped stacks' and crystalline oxides' values were calculated beforehand in the DFT code, with the same PAW files. A threshold shift is the vacuum step of a blank, which is the same stack with a layer of HfO₂, less this stack's.", "check_against_measurements": "This method missed its check: for six elements, differences between mean shifts were 0.32 V off, where 0.25 was allowed and predicting no change gives 0.44. That supports a large change's direction, and not its size. The other quantities are unchecked. Measured with Sc alone, in other stacks: −0.05 V for a whole film of its oxide, with fixed charge taken out (Adachi et al., ECS Transactions 11(4), 157, 2007).", "limits": "There is no silicon channel, gate metal or fixed charge, and the layer was put at the interface by hand. The potentials have no explicit long-range electrostatics. PET-MAD's energies favour large dipoles more than r²SCAN's do, so it probably exaggerates differences between layers. The slab's free faces can set its gap. The melt's height is fixed by an assumed volume for each oxide, which the added thickness mostly repeats.", "note": "This is one small glass. Its step scatters from glass to glass by 0.6 to 1.2 V, depending on the layer, so only the mean of many is a prediction. A state's shares are as the DFT code divides it among the atoms, and another division would give other shares.", "zero_of_the_shifts": "The blank only adds HfO₂ to HfO₂, which should shift nothing, yet its vacuum step lies 0.26 ± 0.05 V from that of the stack with no layer, for an unknown cause. So the zero of these shifts is unsure by about that much, and those from the blank were mostly more negative than the measured ones. This layer's mean shift is negative from the blank and positive from the stack with no layer, so the calculation doesn't show which way it moves a threshold.", "threshold_shift_of_all_cells_V": {"mean": -0.075, "standard_error": 0.071, "cells": 124, "mean_from_the_stack_with_no_layer": 0.193}, "r2SCAN": {"vacuum_step_hafnia_less_silica_eV": -1.324, "slab_gap_eV": 4.166, "highest_filled_state_shares": {"Si": 0.01, "O": 0.95, "Hf": 0.02, "Sc": 0.01, "Ta": 0.01}, "lowest_empty_state_shares": {"Si": 0.0, "O": 0.35, "Hf": 0.13, "Sc": 0.02, "Ta": 0.49}, "threshold_shift_V": 0.703, "largest_force_left_eV_per_angstrom": 0.081, "dopants": {"Sc": {"effective_coordination_number": 4.52, "oxygen_bond_angstrom": 2.035, "share_of_its_oxygens_on_Si": 0.5, "share_of_its_oxygens_on_Hf": 0.2}, "Ta": {"effective_coordination_number": 4.86, "oxygen_bond_angstrom": 1.929, "share_of_its_oxygens_on_Si": 0.22, "share_of_its_oxygens_on_Hf": 0.59}}, "Si_O_Si_bridges": 44, "oxygens_on_one_Si": 8, "O_O_bonds": 0}, "structure_from_the_learned_potentials": {"cell_angstrom": [10.5, 10.5, 30.0], "elements": "Si O O Si Si O O O O Si O O O Si O Si O Si O O O O Si O Si Si Si Si O O Si O O O Si Si Si Si O O O O Si O O O Si O O O O O O O O Si O O O O O O O O O Si O Si O Si O Si O O O Hf O O Hf O Hf Hf Hf O O Hf Hf O Hf O O O Hf O Hf O O O O O Hf Hf O O Hf O Hf O O O O O O Hf Hf O O Hf O O O O O Hf O Hf O O O Hf O Hf O O O Hf Hf O O Hf O O O O Sc O Ta O Ta O O Ta O O O O Ta Ta O O O O O O O Sc O O O Ta", "tags": "01111010111010101101110001110011001101001000010100111111110111100010000121221121212121122221121111212221221111211112212212112222221221121211212111111111111111111111111111", "positions_angstrom": [[6.169, 8.598, 8.608], [9.762, 1.128, 12.697], [9.883, 3.195, 9.835], [8.54, 0.62, 11.717], [7.612, 6.03, 11.863], [3.147, 6.063, 6.849], [1.762, 7.611, 11.298], [7.966, 6.501, 6.106], [5.297, 8.176, 9.851], [7.607, 8.578, 12.982], [7.969, 7.134, 17.042], [3.481, 0.656, 8.269], [4.462, 0.703, 14.043], [1.668, 5.991, 7.539], [6.066, 8.743, 12.353], [1.436, 3.488, 6.24], [3.721, 9.407, 11.612], [1.205, 4.291, 12.996], [7.749, 8.847, 8.8], [1.166, 5.85, 13.508], [5.128, 1.067, 10.267], [1.399, 0.835, 14.45], [9.06, 3.06, 6.586], [9.16, 4.525, 7.23], [2.323, 1.757, 8.457], [9.758, 4.283, 11.007], [4.663, 5.479, 12.305], [0.792, 7.008, 10.192], [2.502, 4.258, 5.227], [5.231, 5.897, 5.449], [8.683, 7.765, 9.543], [8.218, 4.647, 11.342], [0.892, 1.212, 8.978], [1.892, 6.64, 9.019], [4.879, 8.269, 11.357], [2.455, 6.644, 14.036], [6.396, 6.218, 6.593], [0.333, 0.178, 13.413], [6.425, 4.864, 7.53], [9.197, 1.808, 7.619], [8.218, 7.062, 12.978], [5.918, 7.503, 7.449], [6.14, 3.351, 6.953], [2.119, 2.193, 6.904], [5.834, 2.175, 8.023], [2.897, 2.81, 9.594], [3.899, 4.96, 5.876], [4.214, 6.844, 11.601], [10.445, 3.09, 5.645], [4.702, 3.563, 6.204], [1.189, 9.996, 12.226], [1.852, 3.375, 14.108], [0.003, 5.668, 10.609], [10.248, 3.844, 12.49], [6.228, 5.628, 12.591], [3.22, 3.219, 11.132], [2.056, 4.235, 11.612], [8.994, 0.809, 10.149], [7.493, 2.953, 6.071], [3.767, 5.624, 13.704], [7.651, 7.002, 10.552], [10.149, 8.193, 10.101], [0.526, 8.562, 19.149], [9.209, 6.753, 8.437], [0.376, 6.528, 6.619], [5.028, 0.92, 8.687], [8.53, 9.494, 12.041], [9.854, 1.72, 9.102], [5.696, 10.062, 8.187], [9.309, 6.097, 6.989], [1.32, 4.409, 7.6], [2.275, 8.839, 12.159], [7.491, 10.052, 22.955], [4.211, 3.037, 19.264], [2.237, 2.317, 24.721], [5.741, 3.688, 23.246], [7.665, 3.493, 19.039], [10.168, 9.698, 14.567], [3.993, 6.272, 24.348], [2.251, 8.787, 21.126], [2.241, 3.687, 23.248], [6.088, 0.088, 18.591], [9.24, 8.938, 23.248], [3.046, 1.297, 16.314], [5.744, 5.127, 24.772], [7.738, 2.212, 20.678], [0.426, 7.224, 20.637], [7.49, 7.526, 22.764], [0.493, 6.274, 24.348], [0.488, 7.526, 22.764], [9.241, 7.568, 24.721], [2.461, 3.537, 17.693], [2.216, 9.957, 19.381], [5.743, 10.377, 24.771], [2.534, 4.688, 19.379], [4.526, 4.196, 11.344], [9.194, 6.463, 19.85], [2.07, 3.499, 20.992], [2.238, 7.567, 24.723], [8.159, 1.124, 18.633], [2.24, 8.938, 23.25], [7.493, 6.273, 24.348], [3.986, 7.526, 22.765], [3.158, 8.164, 18.859], [0.491, 1.024, 24.346], [0.491, 10.051, 22.958], [0.524, 2.093, 20.661], [5.607, 8.386, 21.091], [9.323, 0.855, 20.886], [0.952, 6.01, 18.727], [0.487, 2.275, 22.762], [6.644, 6.298, 19.437], [2.313, 0.946, 20.839], [9.462, 6.091, 17.827], [7.462, 7.638, 20.571], [9.241, 10.376, 24.772], [3.984, 2.275, 22.762], [5.894, 4.515, 19.284], [0.493, 4.802, 22.959], [2.242, 10.376, 24.772], [0.587, 0.647, 18.986], [5.738, 2.318, 24.717], [2.111, 6.21, 20.91], [3.826, 7.384, 20.657], [2.244, 5.125, 24.773], [3.991, 1.024, 24.346], [9.238, 2.318, 24.717], [3.991, 4.802, 22.958], [5.739, 7.568, 24.72], [9.241, 3.689, 23.246], [4.274, 5.51, 20.085], [7.492, 1.025, 24.344], [3.99, 10.051, 22.958], [9.322, 3.39, 21.221], [0.188, 7.086, 16.642], [5.74, 8.939, 23.247], [4.223, 1.726, 20.732], [7.486, 2.278, 22.761], [5.909, 3.416, 21.114], [9.397, 9.959, 19.384], [9.242, 5.127, 24.772], [3.24, 5.98, 17.72], [7.492, 4.804, 22.956], [4.161, 3.338, 15.363], [5.195, 0.803, 12.159], [7.403, 8.979, 14.535], [4.081, 2.63, 17.215], [5.708, 1.615, 17.433], [0.246, 10.352, 16.276], [7.511, 9.157, 19.273], [5.553, 6.791, 15.521], [3.11, 1.873, 14.473], [2.589, 6.762, 15.628], [4.085, 0.26, 19.142], [3.416, 2.057, 12.255], [6.086, 0.892, 20.533], [1.899, 7.333, 17.443], [9.171, 2.733, 17.821], [9.304, 8.666, 21.122], [10.066, 1.644, 16.519], [9.027, 4.368, 16.929], [1.748, 9.383, 17.024], [5.794, 9.209, 17.129], [0.007, 3.198, 18.951], [7.136, 1.199, 12.177], [4.224, 5.4, 16.017], [5.29, 4.34, 17.364], [9.419, 9.64, 17.257], [2.579, 8.183, 13.6], [6.727, 8.058, 16.061]]}, "structure_after_r2SCAN": {"cell_angstrom": [10.5, 10.5, 30.0], "elements": "Si O O Si Si O O O O Si O O O Si O Si O Si O O O O Si O Si Si Si Si O O Si O O O Si Si Si Si O O O O Si O O O Si O O O O O O O O Si O O O O O O O O O Si O Si O Si O Si O O O Hf O O Hf O Hf Hf Hf O O Hf Hf O Hf O O O Hf O Hf O O O O O Hf Hf O O Hf O Hf O O O O O O Hf Hf O O Hf O O O O O Hf O Hf O O O Hf O Hf O O O Hf Hf O O Hf O O O O Sc O Ta O Ta O O Ta O O O O Ta Ta O O O O O O O Sc O O O Ta", "tags": "01111010111010101101110001110011001101001000010100111111110111100010000121221121212121122221121111212221221111211112212212112222221221121211212111111111111111111111111111", "positions_angstrom": [[6.169, 8.598, 8.608], [9.872, 0.974, 12.832], [9.944, 3.19, 9.824], [8.658, 0.543, 11.793], [7.723, 5.961, 11.848], [3.147, 6.063, 6.849], [1.827, 7.543, 11.341], [7.966, 6.501, 6.106], [5.367, 8.2, 9.904], [7.74, 8.453, 13.039], [8.322, 6.831, 17.161], [3.481, 0.656, 8.269], [4.609, 0.622, 14.031], [1.668, 5.991, 7.539], [6.191, 8.574, 12.437], [1.436, 3.488, 6.24], [3.837, 9.298, 11.721], [1.339, 4.185, 13.076], [7.749, 8.847, 8.8], [1.345, 5.708, 13.694], [5.146, 1.064, 10.264], [1.561, 0.671, 14.563], [9.06, 3.06, 6.586], [9.16, 4.525, 7.23], [2.323, 1.757, 8.457], [9.871, 4.239, 11.035], [4.789, 5.373, 12.298], [0.835, 6.994, 10.227], [2.502, 4.258, 5.227], [5.231, 5.897, 5.449], [8.701, 7.765, 9.546], [8.326, 4.574, 11.354], [0.892, 1.212, 8.978], [1.892, 6.64, 9.019], [4.992, 8.171, 11.425], [2.676, 6.477, 14.167], [6.396, 6.218, 6.593], [0.464, 0.031, 13.543], [6.425, 4.864, 7.53], [9.197, 1.808, 7.619], [8.386, 6.952, 12.961], [5.918, 7.503, 7.449], [6.14, 3.351, 6.953], [2.119, 2.193, 6.904], [5.834, 2.175, 8.023], [2.908, 2.788, 9.619], [3.899, 4.96, 5.876], [4.316, 6.737, 11.602], [10.445, 3.09, 5.645], [4.702, 3.563, 6.204], [1.321, 9.87, 12.348], [1.963, 3.212, 14.163], [0.089, 5.635, 10.651], [10.386, 3.774, 12.507], [6.348, 5.554, 12.583], [3.312, 3.153, 11.156], [2.204, 4.208, 11.698], [9.08, 0.799, 10.218], [7.493, 2.953, 6.071], [3.962, 5.474, 13.739], [7.701, 6.952, 10.552], [10.175, 8.162, 10.121], [0.852, 8.183, 19.297], [9.209, 6.753, 8.437], [0.376, 6.528, 6.619], [5.028, 0.92, 8.687], [8.608, 9.413, 12.086], [9.854, 1.72, 9.102], [5.696, 10.062, 8.187], [9.309, 6.097, 6.989], [1.32, 4.409, 7.6], [2.396, 8.704, 12.256], [7.824, 9.63, 23.152], [4.545, 2.656, 19.423], [2.57, 1.895, 24.918], [6.075, 3.266, 23.442], [7.951, 3.102, 19.221], [10.381, 9.476, 14.675], [4.326, 5.85, 24.545], [2.561, 8.378, 21.309], [2.574, 3.265, 23.445], [6.403, -0.256, 18.75], [9.574, 8.516, 23.445], [3.303, 1.046, 16.357], [6.077, 4.704, 24.969], [8.049, 1.832, 20.873], [0.757, 6.855, 20.812], [7.823, 7.104, 22.961], [0.826, 5.851, 24.545], [0.821, 7.103, 22.961], [9.574, 7.146, 24.918], [2.688, 3.048, 17.972], [2.543, 9.576, 19.572], [6.076, 9.955, 24.968], [2.811, 4.314, 19.566], [4.655, 4.094, 11.326], [9.509, 6.118, 20.011], [2.415, 3.084, 21.172], [2.571, 7.145, 24.92], [8.455, 0.746, 18.786], [2.573, 8.515, 23.446], [7.826, 5.851, 24.544], [4.319, 7.103, 22.962], [3.464, 7.746, 19.036], [0.824, 0.602, 24.543], [0.824, 9.629, 23.155], [0.839, 1.69, 20.857], [5.928, 7.976, 21.284], [9.618, 0.464, 21.051], [1.251, 5.655, 18.928], [0.82, 1.853, 22.959], [6.985, 5.887, 19.637], [2.641, 0.538, 21.041], [9.763, 5.747, 17.992], [7.789, 7.258, 20.754], [9.574, 9.954, 24.968], [4.318, 1.853, 22.959], [6.193, 4.125, 19.444], [0.826, 4.38, 23.155], [2.575, 9.954, 24.969], [0.918, 0.267, 19.219], [6.072, 1.896, 24.914], [2.43, 5.81, 21.118], [4.138, 6.991, 20.851], [2.577, 4.703, 24.97], [4.325, 0.602, 24.543], [9.571, 1.896, 24.914], [4.324, 4.38, 23.155], [6.072, 7.146, 24.916], [9.574, 3.267, 23.443], [4.566, 5.157, 20.168], [7.825, 0.603, 24.541], [4.324, 9.629, 23.155], [9.642, 2.989, 21.421], [0.515, 6.689, 16.791], [6.074, 8.517, 23.444], [4.526, 1.359, 20.901], [7.82, 1.855, 22.958], [6.219, 3.05, 21.301], [9.714, 9.579, 19.539], [9.575, 4.705, 24.968], [3.442, 5.542, 17.79], [7.825, 4.382, 23.153], [4.3, 3.159, 15.493], [5.296, 0.783, 12.155], [7.613, 8.77, 14.62], [4.336, 2.33, 17.345], [5.924, 1.256, 17.593], [0.558, 10.029, 16.395], [7.828, 8.783, 19.463], [5.92, 6.494, 15.641], [3.248, 1.741, 14.549], [2.947, 6.602, 15.745], [4.411, -0.149, 19.345], [3.504, 1.992, 12.283], [6.4, 0.53, 20.698], [2.195, 6.986, 17.601], [9.461, 2.377, 18.002], [9.645, 8.282, 21.303], [10.409, 1.299, 16.728], [9.337, 4.022, 17.124], [2.047, 9.049, 17.164], [6.156, 8.868, 17.283], [0.269, 2.8, 19.169], [7.246, 1.132, 12.217], [4.539, 5.146, 16.127], [5.542, 4.015, 17.506], [9.75, 9.298, 17.396], [2.728, 8.007, 13.676], [7.087, 7.767, 16.168]]}, "run_times": ["melt and quench of 2 cells with the learned potential PET-MAD, 64 runs (170 atoms): 2,195 to 5,505 s each on 4 vCPUs (AMD EPYC, Intel Xeon).", "r²SCAN relaxation, 126 runs (170 atoms): 146 to 971 s each on 16 vCPUs (AMD EPYC, Intel Xeon).", "HSE06 single point, 4 runs (170 atoms): 446 to 531 s each on 16 vCPUs (AMD EPYC)."]}